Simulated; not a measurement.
{"material": "amorphous Y₀.₉Si₀.₁O₁.₅₅ on monolayer MoS₂", "family": "amorphous insulators on monolayer channels", "design": {"channel": "MoS2", "host": "Y", "guest": "Si", "share": 0.1, "nitrogen": 0}, "what": "one cell of amorphous Y₀.₉Si₀.₁O₁.₅₅", "formula": "Y36O62Si4", "method": "Quenched from the melt with the learned potential PET-MAD, which also gave the vibrations, and relaxed with its cell in r²SCAN (our DFT code). The gap with vibrations is from one snapshot, so its difference from the gap at rest is noisy. A gap is at Γ. It passes over one filled level for every 20 anions, and up to as many empty ones that are spread over fewer than ten atoms. The optical permittivity is from r²SCAN in VASP.", "check_against_measurements": {"summary": "This method failed its check, against 20 barriers for holes by photoemission on MoS₂ and WS₂ of one or more layers. A change of insulator was 1.31 eV off (root mean square), where 0.5 was allowed and predicting no change gives 1.28. The values were 1.0 eV off, and the worst, one each of TiO₂ and ZnO, 2.5 eV. Three changes of channel on silica were 0.95 eV off, against 0.57. Six conduction edges by internal photoemission were from 0.4 eV too low to 1.4 eV too high. These figures are from before hydrogen was tethered to the anions in the melt. The channel's gap, which the barrier for electrons subtracts, is unchecked, as are the density, the permittivity and the bonds.", "properties": {}}, "caveats": ["By our own rule, a cell is partly crystallised if its cations' strongest Bragg peak is over half a perfect crystal's. Glassy ones have 0.15 to 0.4 of it, and some lie between.", "The hybrid's gaps of these glasses can miss those of real films by about 2 eV either way. Silica's is 9.9 eV against a measured 8.9 (Afanas'ev and Stesmans, 2000)."], "quench_ps": 13.8, "partly_crystallised": false, "density_g_cm3": 4.717, "optical_permittivity_zz": 3.589, "gap_ev": {"r2scan": 4.309, "hse06": 5.275, "dielectric_dependent_pbe0": 6.263, "dielectric_dependent_pbe0_with_vibrations": 6.07}, "cations": {"Si": {"anions_around": 4.0, "median_bond_angstrom": 1.625}, "Y": {"anions_around": 6.139, "median_bond_angstrom": 2.283}}, "largest_force_left_ev_angstrom": 0.044, "structure_from_learned_potential": {"lattice_angstrom": [[11.466, 0.0, 0.0], [0.0, 11.466, 0.0], [0.0, 0.0, 11.466]], "sites_fractional": [["O", 0.7492, 0.3662, 0.6674], ["Y", 0.6778, 0.4912, 0.3524], ["Y", 0.5895, 0.6792, 0.608], ["Y", 0.8539, 0.5239, 0.6161], ["O", 0.9897, 0.22, 0.8478], ["O", 0.9874, 0.6376, 0.6811], ["O", 0.428, 0.8322, 0.6484], ["Y", 0.8069, 0.2643, 0.2112], ["Y", 0.8565, 0.212, 0.724], ["Y", 0.9772, 0.8188, 0.7363], ["O", 0.494, 0.5472, 0.699], ["O", 0.0076, 0.5924, 0.3963], ["Y", 0.1261, 0.4592, 0.4949], ["Y", 0.1255, 0.5622, 0.7946], ["O", 0.2531, 0.4838, 0.3447], ["O", 0.2647, 0.7408, 0.3546], ["O", 0.6685, 0.4004, 0.1732], ["O", 0.0722, 0.3454, 0.3414], ["Y", 0.0387, 0.3102, 0.0044], ["O", 0.6526, 0.1572, 0.1796], ["Y", 0.2873, 0.0829, 0.0251], ["Si", 0.7229, 0.7188, 0.8304], ["O", 0.8493, 0.7605, 0.8773], ["O", 0.9836, 0.5026, 0.9239], ["O", 0.6889, 0.9302, 0.0304], ["Y", 0.5131, 0.8579, 0.0152], ["O", 0.1173, 0.7644, 0.8495], ["Y", 0.103, 0.81, 0.0337], ["O", 0.5519, 0.4258, 0.4643], ["Y", 0.5929, 0.7778, 0.3328], ["O", 0.7844, 0.587, 0.0359], ["O", 0.2552, 0.3134, 0.5558], ["Y", 0.6019, 0.5526, 0.0681], ["O", 0.9153, 0.1288, 0.3184], ["O", 0.1494, 0.1856, 0.1158], ["O", 0.6285, 0.7156, 0.9386], ["O", 0.9455, 0.9213, 0.0573], ["Y", 0.0215, 0.0503, 0.187], ["O", 0.6796, 0.8081, 0.7287], ["O", 0.1623, 0.8701, 0.6208], ["O", 0.4346, 0.9901, 0.9063], ["Y", 0.0627, 0.9849, 0.5003], ["Y", 0.3364, 0.1455, 0.5164], ["O", 0.4987, 0.1826, 0.4256], ["Y", 0.8086, 0.7891, 0.0758], ["O", 0.48, 0.8871, 0.2163], ["Si", 0.9168, 0.5445, 0.0404], ["O", 0.2218, 0.6645, 0.1214], ["O", 0.7242, 0.5933, 0.7588], ["Si", 0.4951, 0.9267, 0.5645], ["O", 0.8598, 0.0022, 0.7724], ["O", 0.3192, 0.0902, 0.6952], ["Y", 0.9456, 0.2478, 0.4573], ["O", 0.9051, 0.8696, 0.5509], ["O", 0.5015, 0.2985, 0.676], ["O", 0.6883, 0.179, 0.8489], ["O", 0.771, 0.7852, 0.267], ["O", 0.3928, 0.1508, 0.1877], ["O", 0.7844, 0.1403, 0.5589], ["Y", 0.2683, 0.9156, 0.299], ["O", 0.1925, 0.9474, 0.1327], ["O", 0.5531, 0.0357, 0.6335], ["O", 0.0451, 0.8888, 0.3324], ["O", 0.1836, 0.3677, 0.8457], ["O", 0.9833, 0.3861, 0.5971], ["Y", 0.4003, 0.4429, 0.576], ["Y", 0.277, 0.9141, 0.7865], ["Y", 0.1532, 0.2, 0.7468], ["Y", 0.75, 0.9645, 0.6233], ["O", 0.4039, 0.4086, 0.1624], ["O", 0.4628, 0.6657, 0.4577], ["Y", 0.9134, 0.7566, 0.3929], ["Y", 0.2478, 0.3011, 0.2437], ["O", 0.3121, 0.8111, 0.9656], ["Y", 0.3751, 0.5994, 0.2686], ["O", 0.6123, 0.8647, 0.506], ["Y", 0.6092, 0.4248, 0.7812], ["O", 0.904, 0.1754, 0.0744], ["O", 0.9319, 0.4346, 0.1328], ["Y", 0.529, 0.28, 0.0968], ["Y", 0.5283, 0.0682, 0.283], ["O", 0.1761, 0.0424, 0.8751], ["Y", 0.0868, 0.5308, 0.2292], ["O", 0.4396, 0.6629, 0.0733], ["O", 0.2042, 0.0734, 0.3946], ["O", 0.5735, 0.6149, 0.2485], ["O", 0.7426, 0.6274, 0.4855], ["O", 0.3978, 0.2279, 0.9481], ["O", 0.2876, 0.5865, 0.9087], ["Y", 0.2904, 0.7337, 0.538], ["O", 0.2377, 0.5681, 0.6163], ["O", 0.1782, 0.4134, 0.1027], ["O", 0.4102, 0.9555, 0.4541], ["Y", 0.4963, 0.1389, 0.7985], ["Y", 0.6372, 0.2625, 0.5278], ["Si", 0.3138, 0.6779, 0.0119], ["O", 0.7819, 0.3371, 0.3975], ["O", 0.0309, 0.1425, 0.6043], ["Y", 0.3236, 0.4075, 0.9701], ["O", 0.5325, 0.4224, 0.9533], ["O", 0.9813, 0.6597, 0.103], ["Y", 0.8088, 0.0564, 0.9532]]}, "structure_after_r2scan": {"lattice_angstrom": [[11.526, -0.092, 0.168], [-0.092, 11.653, 0.147], [0.168, 0.147, 11.288]], "sites_fractional": [["O", 0.7441, 0.3572, 0.6742], ["Y", 0.6588, 0.4745, 0.3472], ["Y", 0.5758, 0.6728, 0.6283], ["Y", 0.8374, 0.5194, 0.6244], ["O", 0.0126, 0.2291, 0.8309], ["O", 0.9904, 0.6256, 0.6635], ["O", 0.433, 0.8186, 0.6622], ["Y", 0.816, 0.2834, 0.1983], ["Y", 0.8738, 0.2149, 0.7165], ["Y", 0.9908, 0.7956, 0.7255], ["O", 0.4907, 0.5191, 0.6869], ["O", 0.0158, 0.6187, 0.3876], ["Y", 0.1092, 0.4924, 0.4957], ["Y", 0.1364, 0.5605, 0.7972], ["O", 0.2636, 0.5048, 0.3547], ["O", 0.265, 0.7752, 0.3601], ["O", 0.66, 0.3976, 0.1652], ["O", 0.0665, 0.3745, 0.3461], ["Y", 0.044, 0.3169, 0.9929], ["O", 0.6801, 0.1592, 0.1503], ["Y", 0.2853, 0.0796, 0.0246], ["Si", 0.7226, 0.7216, 0.8342], ["O", 0.8505, 0.7671, 0.8693], ["O", 0.9786, 0.5035, 0.9144], ["O", 0.675, 0.9352, 0.072], ["Y", 0.5019, 0.8601, 0.0311], ["O", 0.1262, 0.7492, 0.8446], ["Y", 0.1106, 0.8294, 0.0265], ["O", 0.5289, 0.3854, 0.4394], ["Y", 0.6177, 0.7504, 0.3533], ["O", 0.7848, 0.5934, 0.0333], ["O", 0.2607, 0.3139, 0.551], ["Y", 0.6014, 0.5548, 0.0626], ["O", 0.9225, 0.1569, 0.3001], ["O", 0.1519, 0.1898, 0.113], ["O", 0.6331, 0.7329, 0.95], ["O", 0.9432, 0.9222, 0.0667], ["Y", 0.0213, 0.0539, 0.1807], ["O", 0.6794, 0.8051, 0.7273], ["O", 0.1604, 0.8691, 0.6247], ["O", 0.4275, 0.9818, 0.903], ["Y", 0.0872, 0.0011, 0.505], ["Y", 0.3708, 0.1531, 0.516], ["O", 0.5393, 0.1315, 0.4044], ["Y", 0.809, 0.7937, 0.0766], ["O", 0.4916, 0.848, 0.2451], ["Si", 0.9163, 0.5512, 0.0333], ["O", 0.2194, 0.6692, 0.1292], ["O", 0.7124, 0.5934, 0.7726], ["Si", 0.4938, 0.9198, 0.5737], ["O", 0.8045, 0.0485, 0.7908], ["O", 0.3026, 0.0939, 0.6954], ["Y", 0.9446, 0.2582, 0.4503], ["O", 0.9128, 0.8822, 0.565], ["O", 0.5011, 0.2692, 0.6575], ["O", 0.6342, 0.2081, 0.8989], ["O", 0.7857, 0.792, 0.275], ["O", 0.4335, 0.0545, 0.1541], ["O", 0.7934, 0.1402, 0.5545], ["Y", 0.3107, 0.9471, 0.2939], ["O", 0.1941, 0.9499, 0.1488], ["O", 0.5501, 0.027, 0.6419], ["O", 0.0343, 0.9264, 0.3427], ["O", 0.1895, 0.378, 0.8427], ["O", 0.974, 0.3899, 0.5949], ["Y", 0.3888, 0.4585, 0.5419], ["Y", 0.2759, 0.9072, 0.7908], ["Y", 0.1682, 0.234, 0.716], ["Y", 0.7498, 0.9683, 0.6321], ["O", 0.3849, 0.3291, 0.1592], ["O", 0.4544, 0.6548, 0.4679], ["Y", 0.9298, 0.7821, 0.3957], ["Y", 0.2266, 0.2998, 0.259], ["O", 0.316, 0.8019, 0.9652], ["Y", 0.3703, 0.6439, 0.2779], ["O", 0.6076, 0.8656, 0.5057], ["Y", 0.5896, 0.3931, 0.7793], ["O", 0.9052, 0.1898, 0.0567], ["O", 0.9298, 0.4425, 0.1292], ["Y", 0.5397, 0.2646, 0.0743], ["Y", 0.5888, 0.0294, 0.2523], ["O", 0.165, 0.9865, 0.911], ["Y", 0.0863, 0.5416, 0.2199], ["O", 0.4353, 0.6555, 0.0774], ["O", 0.2326, 0.1049, 0.3865], ["O", 0.5716, 0.6086, 0.2479], ["O", 0.7146, 0.6131, 0.4913], ["O", 0.3822, 0.2246, 0.9309], ["O", 0.2883, 0.5785, 0.9172], ["Y", 0.2901, 0.7478, 0.5415], ["O", 0.2348, 0.5762, 0.6155], ["O", 0.1727, 0.4186, 0.1071], ["O", 0.3887, 0.9506, 0.4869], ["Y", 0.4849, 0.1304, 0.799], ["Y", 0.6415, 0.2445, 0.5162], ["Si", 0.311, 0.6714, 0.0154], ["O", 0.7798, 0.3399, 0.3929], ["O", 0.0333, 0.1531, 0.5952], ["Y", 0.3226, 0.3978, 0.9813], ["O", 0.5197, 0.4283, 0.9575], ["O", 0.9838, 0.6632, 0.09], ["Y", 0.7693, 0.0831, 0.9805]]}, "run_times": ["r²SCAN and HSE06 on the channel in our DFT code, 2 runs (3 to 12 atoms): 8 to 30 s each on 16 vCPUs (AMD EPYC, Intel Xeon).", "melt, quench and vibrations of the glass with PET-MAD, 6 runs (102 atoms): 940 to 2,115 s each on 4 vCPUs (AMD EPYC, Intel Xeon).", "r²SCAN relaxation of the glass in our DFT code, 6 runs (102 atoms): 167 to 469 s each on 16 vCPUs (AMD EPYC, Intel Xeon).", "levels of the glass in our DFT code, once with HSE06 and twice with dielectric-dependent PBE0, 6 runs (102 atoms): 212 to 444 s each on 16 vCPUs (AMD EPYC, Intel Xeon).", "melt and quench of the film with PET-MAD, 16 runs (119 atoms): 603 to 2,166 s each on 4 vCPUs (AMD EPYC, Intel Xeon).", "relaxation of the sheet on the film with PET-MAD and D3, 16 runs (155 atoms): 311 to 675 s each on 4 vCPUs (AMD EPYC).", "r²SCAN+rVV10 relaxation of the stack in our DFT code, 16 runs (155 atoms): 56 to 250 s each on 16 vCPUs (AMD EPYC, Intel Xeon)."]}